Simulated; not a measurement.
{"formula": "RhPd2AuIn4", "space_group": "R-3m", "property": "Bader charges", "method": {"name": "r²SCAN, with Bader's analysis of the density", "program": "our DFT code", "known_error": "In our tests on over 100 crystals, our DFT code's and VASP's mean charges of an element differed by 0.01 e in the median, and by about 0.3 e at most, in perchlorates, where our DFT code's match a calculation with all the electrons."}, "notes": ["A Bader charge is not an oxidation state: in a salt it's usually smaller, and in an alloy it also counts how the atoms share the space.", "Our own script averages the atoms' charges, and gives any maximum of the density on a bond between two like atoms of a non-metal or metalloid to those atoms.", "Electrons between the atoms, as in an electride, count as an atom's unless the density has a maximum there.", "The values leave out spin–orbit coupling."], "values": {"mean_charges_e": {"Rh": -0.73, "Pd": -0.56, "Au": -0.84, "In": 0.67}, "mean_basin_volumes_Å3": {"Rh": 18.8, "Pd": 18.4, "Au": 21.8, "In": 16.1}}, "structure": {"cell": {"a": 4.622, "c": 23.036}, "sites": [["Rh", "3a", 0, 0, 0], ["Pd", "6c", 0, 0, 0.2514], ["Au", "3b", 0, 0, 0.5], ["In", "6c", 0, 0, 0.1213], ["In", "6c", 0, 0, 0.3715]], "relaxed_in": "r²SCAN", "starting_structure": "a calculated one from the Alexandria database"}, "ground_state": {"method": "r²SCAN", "program": "our DFT code", "energy_above_hull_meV_per_atom": 58, "magnetic_order": "none"}, "run_times": {"this_property": ["Our DFT code, r²SCAN single point with Bader charges (8 atoms, 784 k-points): 33 s on 4 vCPUs (Intel Xeon)."]}}